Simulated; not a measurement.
{"formula": "Ba2CrHO3", "space_group": "Immm", "property": "refractive index and optical absorption", "method": {"name": "r²SCAN by independent particles, moved to HSE06's gap, without excitons, local fields, phonons or spin–orbit coupling", "program": "dft", "known_error": "We have no test on magnets, and in our tests on 54 other crystals with direct gaps over 1.2 eV, it missed the refractive index measured below the gap by 3% on average."}, "notes": ["The onsets share the error of HSE06's gap. In our tests on 44 magnetic insulators of 3d metals, HSE06 missed the measured gap, mostly an edge of absorption, by 0.7 eV on average, and was usually too wide.", "The remaining notes are on the crystal's structure and ground state.", "r²SCAN can choose the wrong magnetic order, or give one to a crystal that really has none."], "caution": "Some of these results are doubtful; see the notes after them.", "values": {"refractive_index_at_long_wavelengths": 2.09, "electronic_permittivity": 4.37, "refractive_index_at_589_nm": 2.17, "refractive_index_at_589_nm_by_polarisation": {"along a": 2.3, "along b": 2.09, "along c": 2.1}, "birefringence_at_long_wavelengths": 0.133, "birefringence_at_589_nm": 0.204, "abbe_number": null, "onset_of_direct_absorption_at_1_per_μm_eV": 3.22, "onset_above_band_gap_eV": 0.73, "onset_of_direct_absorption_at_10_per_μm_eV": 3.27, "direct_absorption_at_589_nm_per_μm": 0, "efficiency_of_an_ideal_solar_cell_0.5_μm_thick_by_direct_absorption_percent": 2.4}, "structure": {"cell": {"a": 3.801, "b": 4.02, "c": 13.452}, "sites": [["Ba", "4i", 0, 0, 0.3531], ["Cr", "2a", 0, 0, 0], ["O", "2d", 0.5, 0, 0.5], ["O", "4i", 0, 0, 0.1483], ["H", "2b", 0, 0.5, 0.5]], "relaxed_in": "r²SCAN", "starting_structure": "a calculated one from the Alexandria database"}, "ground_state": {"method": "r²SCAN", "program": "dft", "energy_above_hull_meV_per_atom": 3, "magnetic_order": "antiferromagnetic"}, "notes_on_the_results": {"notes": ["Every transition is moved up by 1.68 eV, which makes the least direct gap 2.51 eV, as in HSE06. The band gap in HSE06 is 2.48 eV, and without phonons nothing is absorbed between the two.", "The transition across r²SCAN's least direct gap is forbidden or nearly so: its Kane energy 2|p|²/m is under 0.01 eV. No transition at that point up to 3.0 eV higher has a mean Kane energy of 1 eV.", "Direct absorption that is under 1 per μm, but can still matter in a thick piece, begins at the least direct gap of 2.51 eV.", "Some polarisation reaches 1 per μm at 3.21 eV, and at 3.89 eV all of them do, a spread of 0.68 eV. By axis, it is first reached at 3.21 eV along a, 3.51 eV along b and 3.89 eV along c.", "Up to 10 eV, the mean ε₂, smoothed by 0.1 eV, has 5 peaks, of which the lowest in energy and the most prominent are 1.5 at 3.4 eV, 1.7 at 4.1 eV, 2.7 at 5.3 eV and 4.5 at 9.0 eV.", "The mean index rises by 0.0705 from 656 to 486 nm, for an Abbe number of 16.5, which doesn't count, since the crystal absorbs at or near those wavelengths.", "Sunlight (AM1.5G) offers 6.4 mA/cm² above the band gap of 2.48 eV, of which a film 500 nm thick on a mirror, with no reflection at its front, absorbs 1.2. With only the radiative loss of a perfect absorber with that gap, a film's efficiency would be 2.4%. That is as uncertain as the absorption near the edge.", "The shift exceeds the gap that it corrects, so the strength of the absorption near the edge is uncertain. Where that absorption is strong, the index is uncertain too, even at long wavelengths. In a magnet one shift for all transitions is crude, and those within an ion's own shell, which colour many such crystals, are missing.", "The remaining notes are on the crystal's structure and ground state.", "Without a U, the gap in r²SCAN of a compound with moments on an open d shell can be several times too narrow."]}, "run_times": {"this_property": ["HSE06 single point with band energies (14 atoms, 32 k-points, bands at 3 k-points, spin-polarised): 29 s on 16 vCPUs (Intel Xeon).", "r²SCAN single point with independent-particle optics (14 atoms, 200 k-points, 100-point k-mesh for the optics, 127 bands, k·p interpolation between the k-points, spin-polarised): 88 s on 16 vCPUs (Intel Xeon).", "r²SCAN single point with independent-particle optics (14 atoms, 200 k-points, 1 k-point for the optics, 49 empty bands, spin-polarised): 59 s on 16 vCPUs (Intel Xeon).", "Together these used 47 vCPU-minutes."]}}